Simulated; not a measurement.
{"material": "amorphous Sn₅₅Ga₂₈Zn₁₇ oxide", "family": "amorphous oxide semiconductors", "design": {"base": "Sn", "second": "Zn", "second_percent": 17, "third": "Ga", "third_percent": 28, "fourth": null, "fourth_percent": 0}, "nominal_atomic_percent": {"Ga": 10.41, "O": 62.83, "Sn": 20.45, "Zn": 6.32}, "method": "One cell of this glass, which learned potentials quenched from the melt and DFT then relaxed. One cell's values scatter about the glass's. Springs kept the hot anions from pairing. So fast a quench leaves more disorder than a real glass has, and the composition may really crystallise or unmix. VASP then calculated the cells in r²SCAN+rVV10 at one k-point, without spin. A cell counts as relaxed if no force is over 0.15 eV/Å. A learned potential proposes how the ions follow a strain or a field, and directions in which it slides are pinned. That can leave one cell's modulus a fifth too high. The moduli are Voigt's averages, an upper bound. Neighbours are counted within 1.32 times the cation's usual distance to its three nearest anions, and their means are over the cations. The mean bond length averages each kind of bond's median. The formation energy is from the elements' crystals and molecules, whose runs had their own cutoff and k-meshes, with no correction. The electrons' responses are plain r²SCAN's. ε∞ is from our DFT code, by perturbation theory on a 3×3×3 mesh, with the cells as VASP had relaxed them. The ions' part of κ is VASP's, with Born charges from a finite field at one k-point. The spectrum is VASP's, of independent electrons on a 3×3×3 mesh, with the empty bands raised by HSE06's shift. Tauc's line is fitted where α is 30,000 to 200,000 per cm, and no gap is given where it ends well below the cells' lowest transitions. The index is at 633 nm, from our DFT code's ε∞, with that spectrum's dispersion.", "check_against_measurements": {"summary": "Against measurements on dense films and bulk glasses of oxides and oxynitrides, this method's mean error, and its root-mean-square error in a change, were: density 1% low and 5% (45 cases); Young's modulus 18% low and 21% (29 cases); index 1% high and 3% (34 cases); dielectric constant κ 3% low and 37% (76 cases); Tauc gap 13% low and 23% (31 cases, and 1 with no value). Over amorphous materials of all sorts, they were 1% high and 2% for 50 bond lengths, and 1% high and 13% for 53 coordination numbers. No formation energy or thermal conductivity was compared. Those cases had ε∞ from VASP's finite field at one k-point, so the index and κ with our DFT code's ε∞ haven't been compared with measurements.", "properties": {"density": {"bar": "met", "least_change_taken_as_resolved": "12%"}, "Young's modulus": {"bar": "missed, with an error in a change of 21% (23% among films), against a bar of 11% and 64% for predicting no change", "least_change_taken_as_resolved": "26%"}, "refractive index": {"bar": "missed, with an error in a change of 4.1% among films, against a bar of 3.5% and 19% for predicting no change", "least_change_taken_as_resolved": "7%"}, "dielectric constant κ": {"bar": "missed, with an error in a change of 37% (45% among films), against a bar of 15% and 90% for predicting no change", "least_change_taken_as_resolved": "57%"}, "mean bond length": {"bar": "missed, with an error in a change of 2.7% among films, against a bar of 2% and 22% for predicting no change", "least_change_taken_as_resolved": "4%"}, "mean coordination number": {"bar": "missed, with an error in a change of 13% (15% among films), against a bar of 10% and 69% for predicting no change", "least_change_taken_as_resolved": "17%"}}}, "atoms_in_the_cell": {"Ga": 10, "O": 61, "Sn": 20, "Zn": 6}, "density_g_per_cm3": 5.95, "youngs_modulus_gpa": 105.471, "mean_coordination": 5.139, "mean_bond_length_angstrom": 2.01, "formation_energy_ev_per_atom": -1.776, "static_dielectric_constant": 13.185, "refractive_index": 2.044, "bulk_modulus_gpa": 97.509, "shear_modulus_gpa": 39.96, "electronic_dielectric_constant": 3.997, "hse06_gap_between_levels_at_gamma_ev": 2.648, "failures": [], "structure_from_the_learned_potential": {"cubic_cell_side_angstrom": 10.733, "positions_angstrom": {"Ga": [[3.573, 4.697, 2.863], [3.443, 9.855, 2.429], [6.732, 4.483, 3.147], [8.068, 4.26, 6.08], [7.948, 8.75, 2.299], [5.272, 7.367, 2.727], [9.776, 0.181, 2.807], [6.651, 0.574, 0.076], [3.77, 5.004, 10.176], [6.196, 1.657, 6.508]], "O": [[2.251, 5.735, 2.082], [4.672, 8.633, 1.595], [0.694, 0.371, 3.537], [3.073, 5.039, 4.732], [1.517, 7.975, 8.521], [7.58, 2.686, 6.731], [4.203, 9.249, 8.945], [8.292, 10.259, 3.855], [1.776, 2.738, 0.919], [4.821, 0.787, 2.472], [3.171, 2.819, 3.094], [7.76, 10.592, 7.177], [6.916, 7.8, 3.515], [8.768, 1.872, 2.995], [0.307, 6.872, 4.088], [9.802, 9.035, 2.195], [10.533, 9.786, 5.995], [0.18, 10.563, 9.526], [10.373, 6.206, 1.449], [5.269, 5.503, 2.628], [3.056, 6.38, 7.347], [2.097, 8.407, 5.702], [4.861, 6.472, 9.968], [4.575, 7.344, 4.421], [9.893, 6.657, 9.587], [9.3, 8.989, 8.558], [0.253, 3.781, 2.856], [1.541, 1.867, 5.456], [7.183, 10.325, 1.649], [4.489, 4.233, 8.575], [10.224, 1.956, 8.012], [7.248, 4.819, 10.154], [8.157, 4.484, 2.007], [1.889, 5.24, 10.036], [4.458, 2.675, 6.126], [4.854, 1.136, 10.351], [5.416, 0.596, 7.759], [5.576, 5.613, 6.644], [3.255, 10.724, 4.243], [6.671, 9.686, 9.921], [8.025, 5.286, 7.607], [8.191, 1.321, 9.966], [2.289, 8.525, 3.089], [6.92, 7.475, 8.582], [9.869, 4.011, 5.579], [5.971, 0.657, 4.944], [2.301, 1.686, 9.319], [6.8, 2.104, 1.22], [7.568, 7.453, 0.93], [9.912, 3.973, 0.094], [1.732, 4.197, 7.308], [10.527, 6.47, 6.975], [2.643, 0.287, 1.143], [10.176, 1.111, 1.13], [8.074, 7.882, 6.09], [7.407, 5.321, 4.703], [1.273, 8.533, 0.558], [2.677, 10.445, 7.131], [5.239, 8.503, 6.591], [6.009, 2.892, 3.7], [4.137, 3.966, 0.905]], "Sn": [[1.269, 5.969, 8.259], [6.24, 9.422, 8.038], [3.834, 2.023, 1.119], [6.92, 1.028, 3.106], [1.101, 1.053, 0.061], [8.728, 2.636, 1.048], [1.58, 10.488, 5.336], [8.788, 7.112, 7.847], [6.324, 7.084, 5.389], [6.176, 5.518, 8.655], [0.39, 2.906, 6.632], [9.174, 0.383, 8.533], [3.238, 8.434, 7.354], [4.308, 1.713, 4.339], [0.669, 7.751, 2.268], [3.709, 0.504, 8.744], [3.789, 4.576, 6.592], [0.893, 4.572, 1.094], [0.101, 8.559, 9.784], [8.621, 5.784, 0.449]], "Zn": [[1.18, 2.244, 3.412], [10.425, 5.091, 4.065], [2.668, 7.012, 4.434], [8.609, 9.759, 5.616], [5.81, 8.068, 10.718], [0.166, 7.898, 5.722]]}}, "structure_relaxed_by_dft": {"cubic_cell_side_angstrom": 10.741, "positions_angstrom": {"Ga": [[3.578, 4.7, 2.866], [3.431, 9.869, 2.43], [6.735, 4.481, 3.161], [8.108, 4.255, 6.091], [7.958, 8.764, 2.29], [5.295, 7.386, 2.732], [9.781, 0.183, 2.798], [6.658, 0.6, 0.052], [3.77, 5.009, 10.198], [6.211, 1.651, 6.5]], "O": [[2.237, 5.738, 2.098], [4.678, 8.659, 1.607], [0.679, 0.366, 3.57], [3.103, 5.045, 4.744], [1.511, 7.992, 8.532], [7.628, 2.652, 6.692], [4.2, 9.264, 8.958], [8.297, 10.237, 3.839], [1.809, 2.783, 0.849], [4.819, 0.788, 2.47], [3.154, 2.814, 3.098], [7.773, 10.586, 7.176], [6.949, 7.792, 3.525], [8.754, 1.87, 3.013], [0.259, 6.883, 4.092], [9.822, 9.056, 2.124], [10.539, 9.797, 6.023], [0.174, 10.561, 9.583], [10.364, 6.208, 1.466], [5.277, 5.516, 2.64], [3.06, 6.385, 7.364], [2.093, 8.406, 5.713], [4.853, 6.489, 9.973], [4.588, 7.378, 4.428], [9.89, 6.657, 9.614], [9.312, 8.989, 8.588], [0.233, 3.761, 2.83], [1.576, 1.866, 5.465], [7.19, 10.346, 1.632], [4.494, 4.23, 8.59], [10.262, 1.918, 8.004], [7.24, 4.833, 10.172], [8.165, 4.493, 2.017], [1.885, 5.257, 10.048], [4.464, 2.673, 6.14], [4.844, 1.159, 10.35], [5.433, 0.598, 7.767], [5.575, 5.62, 6.655], [3.251, 10.729, 4.242], [6.671, 9.7, 9.925], [8.026, 5.283, 7.62], [8.215, 1.326, 9.958], [2.276, 8.538, 3.105], [6.926, 7.479, 8.59], [9.91, 4.003, 5.577], [5.968, 0.645, 4.935], [2.282, 1.686, 9.265], [6.804, 2.122, 1.216], [7.551, 7.464, 0.93], [9.908, 3.985, 0.086], [1.742, 4.197, 7.328], [10.535, 6.465, 6.991], [2.621, 0.312, 1.15], [10.21, 1.158, 1.148], [8.08, 7.881, 6.112], [7.422, 5.316, 4.715], [1.316, 8.46, 0.557], [2.693, 10.46, 7.125], [5.242, 8.498, 6.606], [5.991, 2.887, 3.695], [4.164, 3.98, 0.928]], "Sn": [[1.273, 5.982, 8.271], [6.257, 9.425, 8.037], [3.841, 2.035, 1.129], [6.909, 1.022, 3.099], [1.108, 1.092, 0.04], [8.74, 2.653, 1.068], [1.582, 10.484, 5.344], [8.799, 7.111, 7.87], [6.334, 7.083, 5.397], [6.176, 5.53, 8.666], [0.417, 2.897, 6.641], [9.192, 0.363, 8.535], [3.241, 8.441, 7.364], [4.297, 1.712, 4.349], [0.663, 7.749, 2.28], [3.718, 0.513, 8.735], [3.793, 4.58, 6.609], [0.883, 4.585, 1.086], [0.106, 8.559, 9.822], [8.612, 5.798, 0.457]], "Zn": [[1.169, 2.241, 3.426], [10.402, 5.09, 4.028], [2.685, 7.016, 4.439], [8.619, 9.754, 5.606], [5.767, 8.102, 10.719], [0.158, 7.896, 5.735]]}}, "run_times": ["r²SCAN response to a field in our DFT code, 4 runs (97 to 99 atoms): 25 to 28 s each on one H100."]}